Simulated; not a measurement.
{"film": "amorphous Zn₂SiO₄", "guest": "Pd", "method": "Plane-wave PAW DFT in our DFT code, at Γ, in fixed periodic cells with one added atom of the guest. Many starts were proposed by a learned potential, and r²SCAN found every structure here, with a cutoff of 330 eV, coarse grids and a held total spin. Energies are single points at those structures, with a free spin and the program's search for lower electronic states, in r²SCAN, r²SCAN+rVV10 and PBEsol at 570 eV, and in HSE06 and DD-PBE0 at 510 eV. (The cutoffs are smooth, and the program's warnings quote their upper ends, 10% higher.) Another method may prefer another site, spin or path than r²SCAN's. DD-PBE0 is PBE0 with 1/ε∞ of exact exchange, here 0.32. A full shell with a wide gap was tested for a magnetic state only in r²SCAN. There is no spin–orbit coupling, and no thermal or zero-point term. A cell's highest filled and lowest empty Kohn–Sham levels are given where they lie at the guest, shifted for its images, which can put them outside the gap.", "cells": "The film is modelled by 5 periodic cells, with no surface, which were chosen from 8 for a low energy and a wide gap. They were quenched from the melt, with springs to keep hot anions from pairing: 5 by the learned potential NEP89, under 1 GPa, at a median of about 8 K/ps. The learned potential PET-MAD-S 1.6 then annealed each briefly and kept whichever of 320 or more local disturbances lowered it, and r²SCAN+rVV10 relaxed it to zero stress. This record uses 2 of them.", "check_against_measurements": "We found no measured energy of solution or charge level to check these against. Ten ions' bonds in silica, two silicate glasses and As₂Se₃ were a mean of 3.7% from those in X-ray absorption, and mostly too long, which missed our mark of 3%. The measured ions have compensating charges nearby, which these lack, and six are in a glass of another composition.", "known_errors": "Cells scatter by a median 0.14 eV, and in 10 trials another seed's first search moved the stablest energy by a mean of 0.15 eV (each about 6% of a typical one), and at worst by 0.65 eV. In cells four times as large, 9 energies at charge +1 moved by a mean of 0.02 eV (about 1%), 16 at +2 by 0.10 eV (2%), and 10 at higher charges by 0.25 eV (5%), and at worst by 0.53 eV. About a tenth of charged sites have a potential that is centred away from the guest, and can be further off. VASP's r²SCAN, at the same structures, differed from 21 energies of solution by a mean of 0.04 eV (1.5%). A search twice as hard found a site over 0.1 eV lower for 16 of 81 charges, and ended that much higher for 3. Real films have rarer and deeper sites, and other defects, than a few small cells do, and their density may differ.", "film_alone": {"atoms_in_a_cell": {"O": 64, "Si": 16, "Zn": 32}, "density_g_per_cm3": 4.56, "r²SCAN_permittivity_at_Γ_as_a_median_of_three_cells": {"static": 9.92, "optical": 3.15}, "gap_at_Γ_eV": {"r²SCAN": 2.85, "r²SCAN+rVV10": 2.79, "PBEsol": 2.27, "HSE06": 4.15, "DD-PBE0": 5.62}}, "definitions": "An energy of solution is that of moving one atom from its own crystal (fcc Pd, relaxed in each semilocal method on a dense mesh), or from the vacuum, to the lowest site found in a cell. Any electrons go to or from the middle of that method's gap. A real contact sets another Fermi level, and each eV higher adds the charge × 1 eV, so a negative energy needn't mean that the metal dissolves. A charge is the whole cell's, and needn't be the guest's oxidation state. Its images are corrected by Kumagai and Oba's scheme. Charges from −1 to +2 were tried. A learned potential relaxed over 100 starts in a cell, in its voids and its bonds, and at each charge r²SCAN relaxed the lowest few and some others. In cell 1 r²SCAN also started from low sites found there for Zn, Ru and Mn. In cell 2 r²SCAN also started from low sites found there for Ir, W and Pt. The guest replaces no atom, so a slow reaction with the film could end lower. A charge has values only if r²SCAN leaves no loose electron, hole or spin in the film in at least half of the cells, though the film's own bonds may take up or give a pair of electrons. A level under 0 or over the gap lies in a band. Two of the film's atoms count as bonded up to 0.33 Å over their covalent radii's sum, unless both are Si, Ge, B or P and they share two or more N, O or C neighbours. A bond is listed as broken or made only if their distance also changes by over 0.5 Å, and a metal's contacts with metals, Si or Ge aren't listed.", "stablest_charge_at_mid-gap": {"r²SCAN": "+1", "r²SCAN+rVV10": "+1", "PBEsol": "+2", "HSE06": "+2", "DD-PBE0": "+2"}, "its_mean_energy_of_solution_eV": {"from_the_free_atom": {"r²SCAN": -2.88, "r²SCAN+rVV10": -3.35, "PBEsol": -3.4, "HSE06": -2.4, "DD-PBE0": -2.55}}, "references'_moments_μB": {"an_atom_of_its_crystal": {"r²SCAN": 0.4, "r²SCAN+rVV10": 0.4, "PBEsol": 0.2}}, "mean_charge_levels_over_the_valence_edge_eV": {"r²SCAN": {"+2/+1": 1.34, "+1/0": 1.62, "0/−1": 2.93}, "r²SCAN+rVV10": {"+2/+1": 1.32, "+1/0": 1.61, "0/−1": 2.87}, "PBEsol": {"+2/0": 1.38, "0/−1": 2.49}, "HSE06": {"+2/+1": 2.3, "+1/0": 2.63, "0/−1": 4.11}, "DD-PBE0": {"+2/+1": 3.08, "+1/0": 3.53, "0/−1": 5.12}}, "methods_agree_on": {"the_stablest_charge": false, "the_sign_from_its_crystal": true, "the_sign_from_the_free_atom": true}, "by_charge": {"−1": {"mean_from_its_crystal_eV": {"r²SCAN": 2.92, "r²SCAN+rVV10": 2.79, "PBEsol": 2.88}, "mean_from_the_free_atom_eV": {"r²SCAN": -1.18, "r²SCAN+rVV10": -1.65, "PBEsol": -1.56, "HSE06": 0.42, "DD-PBE0": 0.74}, "r²SCAN_lowest_sites": {"cell 1": {"charge_correction_in_that_eV": 0.13, "film's_bonds_changed": "none", "neighbours_Å": "O 2.12, O 2.17, Zn 2.41", "guest's_Bader_charge_e": 0.11, "cell's_moment_μB": 1.0, "guest's_Hirshfeld_moment_μB": 0.11, "atoms_within_3.6_Å_of_the_guest_xyz": "O 0.69 -0.17 -2.00; O -1.37 0.29 1.66; Zn -1.18 -2.04 -0.49; Si 0.67 1.40 -2.37; Si -2.76 0.22 0.79; O -2.66 1.03 -0.62; O 1.51 1.46 2.14; O 1.62 2.21 -1.32; O 1.74 -2.57 -0.04; O 3.15 -0.15 0.76; Zn 3.03 1.01 -0.77; Zn -0.41 1.32 3.00; Si 2.46 0.14 2.21; O 1.54 -1.12 2.71; O -2.97 -1.38 0.56; O -0.94 -2.94 1.35; O -0.46 3.29 0.56; O -0.78 2.10 -2.56; O -1.70 -1.65 -2.48; Zn 1.07 -2.77 1.76; Zn -1.75 2.87 -0.98"}, "cell 2": {"from_its_crystal_eV": 3.02, "charge_correction_in_that_eV": 0.15, "film's_bonds_changed": {"broken": {"Zn–O": 3}, "made": {"Zn–O": 3}}, "neighbours_Å": "O 2.13, Zn 2.45, Zn 2.47, O 2.59, O 2.65", "guest's_Bader_charge_e": 0.12, "cell's_moment_μB": 1.0, "guest's_Hirshfeld_moment_μB": 0.52, "highest_filled_level": {"over_the_film's_valence_edge_eV": 2.22, "share_on_the_guest": 0.32}, "lowest_empty_level": {"over_the_film's_valence_edge_eV": 3.0, "share_on_the_guest": 0.34}}}}, "0": {"mean_from_its_crystal_eV": {"r²SCAN": 1.42, "r²SCAN+rVV10": 1.31, "PBEsol": 1.53}, "mean_from_the_free_atom_eV": {"r²SCAN": -2.68, "r²SCAN+rVV10": -3.13, "PBEsol": -2.92, "HSE06": -1.61, "DD-PBE0": -1.57}, "r²SCAN_lowest_sites": {"cell 1": {"film's_bonds_changed": "none", "neighbours_Å": "O 2.09, O 2.14, Zn 2.41", "guest's_Bader_charge_e": 0.14, "cell's_moment_μB": 0, "highest_filled_level": {"over_the_film's_valence_edge_eV": 1.44, "share_on_the_guest": 0.71}}, "cell 2": {"from_its_crystal_eV": 1.55, "film's_bonds_changed": "none", "neighbours_Å": "O 2.06, O 2.12, Zn 2.33", "guest's_Bader_charge_e": 0.14, "cell's_moment_μB": 0, "highest_filled_level": {"over_the_film's_valence_edge_eV": 1.14, "share_on_the_guest": 0.73}}}}, "+1": {"mean_from_the_free_atom_eV": {"r²SCAN": -2.88, "r²SCAN+rVV10": -3.35, "PBEsol": -3.14, "HSE06": -2.17, "DD-PBE0": -2.28}, "r²SCAN_lowest_sites": {"cell 1": {"charge_correction_in_that_eV": 0.15, "film's_bonds_changed": "none", "neighbours_Å": "O 2.14, O 2.25, O 2.29, Zn 2.52", "guest's_Bader_charge_e": 0.61, "cell's_moment_μB": 1.0, "guest's_Hirshfeld_moment_μB": 0.8, "highest_filled_level": {"over_the_film's_valence_edge_eV": -0.12, "share_on_the_guest": 0.62}, "lowest_empty_level": {"over_the_film's_valence_edge_eV": 1.54, "share_on_the_guest": 0.74}}, "cell 2": {"from_its_crystal_eV": 1.03, "charge_correction_in_that_eV": 0.04, "film's_bonds_changed": {"broken": {"Zn–O": 16, "Si–O": 1}, "made": {"Zn–O": 14, "Si–O": 2}}, "neighbours_Å": "O 2.06, O 2.09, O 2.20, O 2.40, Zn 2.54", "guest's_Bader_charge_e": 0.54, "cell's_moment_μB": 1.0, "guest's_Hirshfeld_moment_μB": 0.68, "highest_filled_level": {"over_the_film's_valence_edge_eV": 1.63, "share_on_the_guest": 0.5}}}}}, "doubts": ["Some of these results are doubtful; see the notes after them."], "notes_on_the_results": {"doubts": ["At charge −1 in cell 1, in r²SCAN, r²SCAN+rVV10, PBEsol, HSE06 and DD-PBE0, an electron lies in the film, away from the guest.", "At charge −1 in cell 1, the program questions the state or energy in HSE06 and DD-PBE0 (gap_may_close)."]}, "run_times": ["the guest's starting places, by geometry alone, 2 runs: 6 to 10 s each on 4 vCPUs (AMD EPYC 9755).", "relaxations with a learned potential, and not DFT, 16 runs (113 atoms): 5 to 17 s each on one shared H100.", "relaxations at each charge, in r²SCAN at the searches' cutoff, in our DFT code, 2 runs (113 atoms): 101 to 120 s each on one H100.", "relaxations at each charge, in r²SCAN at the searches' cutoff, in our DFT code, 8 runs (113 atoms): 379 to 1,395 s each on 4 vCPUs (AMD EPYC 9755).", "single points in r²SCAN, then r²SCAN+rVV10, then PBEsol, with the search for lower states, in our DFT code, 10 runs (112 to 113 atoms): 65 to 457 s each on 8 vCPUs (AMD EPYC, AMD EPYC 9755).", "single points in HSE06, then DD-PBE0, with the search for lower states, in our DFT code, 2 runs (112 atoms): 13 to 15 s each on one H200.", "relaxations of the film with the guest taken out, in r²SCAN at the searches' cutoff, in our DFT code, 4 runs (112 atoms): 130 to 323 s each on 4 vCPUs (AMD EPYC 9755).", "single points in r²SCAN, with the search for lower states, in our DFT code, 4 runs (112 atoms): 52 to 182 s each on 8 vCPUs (AMD EPYC 9755).", "single points in HSE06, then DD-PBE0, with the search for lower states, in our DFT code, 8 runs (113 atoms): 25 to 65 s each on one H100.", "the free atom in r²SCAN, in our DFT code (1 atoms): 465 s on 8 vCPUs (AMD EPYC).", "the free atom in r²SCAN+rVV10, in our DFT code (1 atoms): 400 s on 8 vCPUs (AMD EPYC).", "the free atom in PBEsol, in our DFT code (1 atoms): 123 s on 8 vCPUs (AMD EPYC).", "the free atom in HSE06, in our DFT code (1 atoms): 120 s on 8 vCPUs (AMD EPYC).", "the free atom in DD-PBE0, in our DFT code (1 atoms): 120 s on 8 vCPUs (AMD EPYC 9755).", "the guest's own crystal, relaxed in r²SCAN, in our DFT code (1 atoms): 10 s on 8 vCPUs (AMD EPYC).", "the guest's own crystal, relaxed in r²SCAN+rVV10, in our DFT code (1 atoms): 13 s on 8 vCPUs (AMD EPYC).", "the guest's own crystal, relaxed in PBEsol, in our DFT code (1 atoms): 11 s on 8 vCPUs (AMD EPYC)."]}